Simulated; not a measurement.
{"formula": "AgCuS", "space_group": "Cmcm", "property": "band gap under pressure", "method": {"name": "r²SCAN, from cells of slightly less and more volume with the shape and atoms relaxed, at 0 K", "program": "dft", "known_error": "In our tests of r²SCAN on nine mostly stiff crystals without moments, the gap's dE/d ln V was on average 1.0 eV from the measured one and its dE/dP 7 meV per GPa, though a soft crystal's error per GPa can be many times that."}, "notes": ["The remaining notes are on the crystal's structure and ground state.", "r²SCAN puts Cu's and Ag's filled d levels too high, so such a compound's gap is typically 0.6 to 1.1 eV too narrow, and can close."], "values": {"gap_slope_with_pressure_meV_per_GPa": 46.8, "gap_slope_with_log_volume_eV": -2.09, "least_direct_gap_slope_with_log_volume_eV": -2.1, "hydrostatic_bulk_modulus_GPa": 44.7}, "structure": {"cell": {"a": 3.93, "b": 6.767, "c": 8.273}, "sites": [["Ag", "4a", 0, 0, 0], ["Cu", "4c", 0, 0.4708, 0.25], ["S", "4c", 0, 0.8072, 0.25]], "relaxed_in": "r²SCAN", "starting_structure": "a measured one from the Crystallography Open Database"}, "ground_state": {"method": "r²SCAN", "program": "dft", "energy_above_hull_meV_per_atom": 17, "band_gap_eV": 0.4, "magnetic_order": "none"}, "notes_on_the_results": {"notes": ["With 2% less and more volume (steps of 0.02 in ln V), and the shape and atoms relaxed, the pressure changes by +0.92 and −0.87 GPa, which is a bulk modulus of 44.7 GPa. Each 1% of volume changes a by 0.08%, b by 0.24% and c by 0.69%.", "The r²SCAN gap changes by +42 meV when squeezed and by −42 meV when stretched, so dE/d ln V is −2.09 eV and dE/dP is 46.8 meV per GPa.", "The least direct gap changes by +42 meV when squeezed and by −42 meV when stretched, so its dE/d ln V is −2.10 eV and its dE/dP is 47.1 meV per GPa.", "The remaining notes are on the crystal's structure and ground state.", "The crystal's relaxation began in space group Cmc2_1 with 6 atoms in the primitive cell, and ended within 0.03 Å of the higher symmetry of space group Cmcm."]}, "run_times": {"this_property": ["r²SCAN relaxation in a fixed cell, 5 runs (6 atoms, 384 k-points): from 17 s (1 step) to 35 s (4 steps) on 4 vCPUs (AMD EPYC), summing to 2.3 min.", "r²SCAN relaxation in a fixed cell (6 atoms, 384 k-points, 4 steps): 24 s on 16 vCPUs (AMD EPYC).", "r²SCAN single point with band energies, 3 runs (6 atoms, 216 k-points, bands at 59 k-points): 13 to 15 s each on 4 vCPUs (AMD EPYC), summing to 42 s.", "Together these used 18 vCPU-minutes."]}}